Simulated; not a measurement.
{"formula": "La2CoScO6", "space_group": "Fm-3m", "property": "spin–orbit splittings at the band edges", "method": {"name": "r²SCAN with spin–orbit coupling", "program": "dft", "known_error": "In our tests on 11 semiconductors with no atom heavier than tellurium, r²SCAN's split-off energies were typically 5% under the measured ones (in Carrier and Wei, arXiv:cond-mat/0403409), while its gaps are usually too narrow, and its spin splittings have had only one test against measurement (Sakano et al., arXiv:1205.3005)."}, "notes": ["The bands, and so the gap, were made self-consistent with spin–orbit coupling, with no atom moved.", "The crystal has an inversion, which with time reversal keeps every level twofold, so no band's spins are split.", "The remaining notes are on the crystal's structure and ground state.", "In a compound of low-spin Fe, Co or Ni without moments, the gap in r²SCAN+U can be too wide as well as too narrow."], "structure": {"cell": {"a": 7.802}, "sites": [["La", "8c", 0.25, 0.25, 0.25], ["Co", "4a", 0, 0, 0], ["Sc", "4b", 0.5, 0.5, 0.5], ["O", "24e", 0.2408, 0, 0]], "relaxed_in": "r²SCAN+U (U = 2.3 eV on Co)", "starting_structure": "a calculated one from the Alexandria database"}, "values": {"r²SCAN_gap_without_the_coupling_eV": 2.33, "r²SCAN_gap_with_the_coupling_eV": 2.3, "valence_top_at": "X", "conduction_bottom_at": "Γ", "valence_spin_splitting_meV": 0, "valence_spin_splitting_coefficient_α_eV_Å": 0, "conduction_spin_splitting_meV": 0, "conduction_spin_splitting_coefficient_α_eV_Å": 0}, "ground_state": {"method": "r²SCAN+U", "program": "dft", "energy_above_hull_meV_per_atom": 44, "magnetic_order": "none"}, "notes_on_the_results": {"notes": ["Without the coupling, neither edge is a threefold level that lies clear of the other bands, so no split-off energy is given.", "The remaining notes are on the crystal's structure and ground state.", "The crystal lies 44 meV per atom above another structure of this formula, one from our own calculations in space group P2_1/c."]}, "run_times": {"this_property": ["r²SCAN single point, 2 runs (10 atoms): 6 s (4×4×4 k-mesh) and 7 s (7×7×7 k-mesh) on 4 vCPUs (AMD EPYC).", "r²SCAN single point with band energies, 2 runs (10 atoms, 4×4×4 k-mesh): 6 s (bands at 6 k-points) and 7 s (bands at 33 k-points) on 4 vCPUs (AMD EPYC).", "r²SCAN+SOC single point with band energies (10 atoms, 4×4×4 k-mesh, with a search for the band edges over many further k-points): 6 s on 16 vCPUs (AMD EPYC).", "Together these used 3.3 vCPU-minutes."]}}